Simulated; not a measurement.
{"formula": "LaMnSi", "space_group": "P4/nmm", "property": "Bader charges", "method": {"name": "r²SCAN, with Bader's analysis of the density", "program": "our DFT code", "known_error": "In our tests on over 100 crystals, our DFT code's and VASP's mean charges of an element differed by 0.01 e in the median, and by about 0.3 e at most, in perchlorates, where our DFT code's match a calculation with all the electrons."}, "notes": ["A Bader charge is not an oxidation state: in a salt it's usually smaller, and in an alloy it also counts how the atoms share the space.", "Our own script averages the atoms' charges, and gives any maximum of the density on a bond between two like atoms of a non-metal or metalloid to those atoms.", "Electrons between the atoms, as in an electride, count as an atom's unless the density has a maximum there.", "The remaining notes are on the crystal's structure and ground state.", "r²SCAN can give a metal moments that are too large, or that the real one lacks, and can choose the wrong order.", "r²SCAN's large moments on Mn made several metals' volumes over 5% too large in our tests."], "structure": {"origin_choice": 2, "cell": {"a": 4.203, "c": 7.539}, "sites": [["La", "2c", 0.25, 0.25, 0.3302], ["Mn", "2a", 0.75, 0.25, 0], ["Si", "2c", 0.25, 0.25, 0.8067]], "relaxed_in": "r²SCAN", "starting_structure": "a calculated one from the Materials Project"}, "values": {"mean_charges_e": {"La": 1.15, "Mn": 0.36, "Si": -1.51}, "mean_basin_volumes_Å3": {"La": 26.4, "Mn": 14.1, "Si": 26.0}}, "ground_state": {"method": "r²SCAN", "program": "our DFT code", "energy_above_hull_meV_per_atom": 0, "magnetic_order": "antiferromagnetic"}, "run_times": {"this_property": ["Our DFT code, r²SCAN single point with Bader charges (6 atoms, 648 k-points, spin-polarised): 71 s on 4 vCPUs (Intel Xeon)."]}}